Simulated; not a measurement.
{"formula": "Y4GeTe3", "space_group": "I4/mmm", "property": "optical response and colour of a metal", "method": {"name": "r²SCAN+rVV10", "program": "dft", "known_error": "In our tests on 21 metals, its reflectance near 633 nm missed the measured one by 4 percentage points in the median, but by 19 to 28 in copper, TiN and AuAl₂, and in an earlier test by 38 in VN."}, "notes": ["The spectrum is that of independent particles, without local fields or spin–orbit coupling. The free electrons' damping isn't calculated, but taken as 0.1 eV. The transitions between bands are smeared by 0.1 eV, and their lifetimes, which would smooth peaks and dips, are left out.", "A reflectance is a flat surface's at normal incidence, and the colour is that of its mirror reflection in daylight. They and ε are means over polarisations. The film is free-standing and has that mean ε, and the sunlight is AM1.5G. The sphere is far smaller than the wavelength, and a value for a range is a mean over photon energy.", "The lowest plasmon is taken as the first energy at which ε₁ rises through zero with an ε₂ under 2, or under 5 if that zero is sharp. The strongest peak of energy loss can lie far higher. Over 8 eV ε₁ often grazes zero, so the plasmon can be many eV wide, and another zero could have counted. Its energy hasn't been tested against measurement."], "caution": "The crystal's structure or ground state is in some doubt; see the notes after the results.", "structure": {"cell": {"a": 6.068, "c": 12.243}, "sites": [["Y", "4c", 0, 0.5, 0], ["Y", "4e", 0, 0, 0.2308], ["Ge", "2a", 0, 0, 0], ["Te", "2b", 0, 0, 0.5], ["Te", "4d", 0, 0.5, 0.25]], "relaxed_in": "r²SCAN+rVV10", "starting_structure": "a calculated one from the Alexandria database"}, "values": {"unscreened_plasma_energy_of_free_electrons_eV": 4.06, "least_unscreened_plasma_energy_over_polarisations_eV": 3.23, "polarisation_of_plasmon_and_onset": "across c", "lowest_plasmon_eV": 15.82, "interband_onset_eV": null, "reflectance_percent": {"450 nm": 31, "550 nm": 30, "633 nm": 30, "650 nm": 30}, "permittivity_at_633_nm": {"ε1": 5.4, "ε2": 7.0}, "interband_ε2": {"0.5 eV": 10, "0.75 eV": 12, "1 eV": 4.3, "1.25 eV": 3.9, "1.5 eV": 4.8, "2 eV": 6.9, "3 eV": 6.7, "5 eV": 8.7}, "colour_CIELAB": {"L*": 62, "a*": 0, "b*": -1, "C*": 1}, "sunlight_absorbed_by_an_opaque_piece_percent": 59, "daylight_through_a_10_nm_film_percent": 49, "width_of_hyperbolic_range_eV": 0.0, "absorption_of_a_small_sphere_in_water_um2_per_um3": {"400 to 700 nm": 16, "700 to 1350 nm": 15}, "mean_interband_ε2_from_800_to_2500_nm": 7.3}, "ground_state": {"method": "r²SCAN+rVV10", "program": "dft", "energy_above_hull_meV_per_atom": 35, "magnetic_order": "none"}, "notes_on_the_results": {"notes": ["The free electrons' plasma energy is 4.06 eV (4.4 across c and 3.2 along c). The plasmon is given for light polarised across c, where the crystal conducts best. That polarisation's ε₁ first rises through zero at 1.28 eV, but with an ε₂ of 4.6 that is too damped to count as a plasmon. With such a loss a zero counts only if its width is under a fifth of its energy, and this one's width is 0.47 eV. The lowest zero that is sharp, or has little loss, is the plasmon at 15.82 eV.", "Up to 8 eV, the mean ε₂ of the transitions between bands has a local peak of 9.7 at 4.5 eV. For light polarised across c, the ε₂ of the transitions between bands is already over 1 at 0.3 eV, the lowest energy that is looked at, so no onset is given. A clear window, in which it stays under 1 just above the plasmon, is looked for only where the plasmon lies under 5 eV.", "At 633 nm, depending on the polarisation, it reflects 29% across c and 33% along c, a contrast of 4 points.", "Between 0.5 and 5 eV, a small sphere of it in water absorbs with its most prominent peak at 1.16 eV, where its cross-section for each volume is 31 μm² per μm³ and ε is −3.3 + 3.3i for the polarisation that absorbs most. By 5 eV that cross-section has risen further, to 44. The sphere's plasmon needs ε₁ near −3.5 and a small ε₂.", "From 6.07 eV to 6.41 eV, ε₁ is negative for one polarisation and positive for another, and that is the widest of several such stretches. But to count as hyperbolic it has to be larger in size than ε₂ in both, and no such range is 0.05 eV wide. Within that stretch it comes nearest at 6.31 eV, where ε is −0.68 + 7.7i across c and 0.81 + 8.7i along c.", "The remaining notes are on the crystal's structure and ground state.", "Another structure of this formula, one from Alexandria in space group Cmmm, lies 32 meV per atom below the crystal."]}, "run_times": {"this_property": ["r²SCAN+rVV10 single point with independent-particle optics (8 atoms, 245 k-points, 138 bands, k·p interpolation between the k-points): 2.4 min on 4 vCPUs (Intel Xeon)."]}}